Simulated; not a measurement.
{"formula": "Ta3Ni2Si", "space_group": "Fd-3m", "property": "surface energy and work function", "of": {"face": "(1 1 0)", "terminations": ["half a plane of Ni, with 2 Ta at 0.30 Å beneath it as cut", "half a plane of Ni, with Ta2Ni2Si at 1.29 Å beneath it as cut"]}, "method": {"name": "r²SCAN on a slab", "program": "dft", "known_error": "In our r²SCAN tests, work functions were 0.2 eV too low on average and up to 0.7 (37 faces of 16 crystals), and five elements' mean surface energies within 21% of measurement; compounds' are untested."}, "notes": ["The slab has no spin, so any moment that Ni would take up at the face is left out.", "The surface stress is rough: in our test on one face of a metal, it went from 0.8 to 1.9 N/m with the mesh and the thickness.", "The cut leaves half of one plane on each side, and a face that ends in a whole plane can have very different values.", "The cut breaks 22.9 Ta–Ta (2.88 to 3.19 Å), 18.3 Ta–Ni (2.66 to 2.72 Å), 8.0 Ni–Si (2.40 Å), 6.9 Ta–Si (2.74 Å) and 3.4 Ni–Ni (2.59 Å) bonds per nm², for the two new faces together.", "The slab's two sides differ, so its energy and stress are their means, and any pair of numbers is in the order of the terminations.", "The slab is bare and stoichiometric. A learned potential (PET-OMat) chose its cut and starting positions, from which r²SCAN relaxed it, with its middle held. A reconstruction may have been missed, and no other thickness was tried.", "The values leave out spin–orbit coupling."], "structure": {"origin_choice": 2, "cell": {"a": 11.115}, "sites": [["Ta", "48f", 0.4222, 0.125, 0.125], ["Ni", "32e", 0.2074, 0.2074, 0.2074], ["Si", "16c", 0, 0, 0]], "relaxed_in": "r²SCAN", "starting_structure": "a calculated one from the Materials Project", "slab": {"atoms": 72, "thickness_A": 11.8, "surface_cell": {"a": 7.86, "b": 11.12, "gamma": 90.0}}}, "values": {"mean_surface_energy_J_per_m2": 2.86, "work_function_eV": [4.0, 4.22], "mean_tensile_surface_stress_averaged_over_directions_N_per_m": 2.5, "outer_atoms_move_out_from_slab_middle_A": [{"Ni": -0.34}, {"Ni": -0.21}]}, "ground_state": {"method": "r²SCAN", "program": "dft", "energy_above_hull_meV_per_atom": 84, "magnetic_order": "none"}, "notes_on_the_results": {"notes": ["Another cut of this face gives 2.78 J/m², as the mean of its two sides."]}, "run_times": {"this_property": ["The learned potential PET-OMat, first guess at the structure, which DFT may not use (24 atoms): 9 s on 4 vCPUs (AMD EPYC).", "The learned potential PET-OMat, screening and relaxations of candidate slabs, 4 runs: from 97 s to 4.0 min (both of those: at most 112 atoms, 1 face) on 16 vCPUs, summing to 11 min.", "r²SCAN relaxation in a fixed cell, 6 runs (cell with vacuum): from 35 s (48 atoms, 25 k-points, 5 steps) to 4.7 min (96 atoms, 15 k-points, 8 steps) on 16 vCPUs, summing to 12 min.", "r²SCAN single point, 11 runs: from 26 s (48 atoms, 49 k-points, cell with vacuum) to 5.4 min (96 atoms, 28 k-points, cell with vacuum) on 16 vCPUs, summing to 17 min.", "Together these used 11 vCPU-hours.", "These runs were for 6 cuts of its faces together."]}}